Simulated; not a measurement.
{"formula": "RbYTe2", "space_group": "P6_3/mmc", "property": "large polarons", "method": {"name": "r²SCAN+rVV10, by Fröhlich's model and Feynman's solution of it, from the band masses, the Born charges and the vibrations at Γ, with the response to a field in r²SCAN", "program": "dft", "known_error": "In our tests on six simple semiconductors and halides, the electrons' coupling lay within 20% of the value that follows from measurements in five (listed by Devreese, arXiv:cond-mat/0004497) and was half of it in CuCl (whose measured phonon we took from memory), and holes, edges of d or f bands and compounds of Pb, Bi or Po weren't tested."}, "notes": ["Spin–orbit coupling is left out. Where an edge is made of the levels of Te, other than s levels, it can change that carrier's mass severalfold, and the other values change with the mass.", "Masses are in electron masses, at the polar phonons' energy from each band edge, and α is the Fröhlich coupling. The model leaves out short-range forces, which can trap a carrier whatever its α.", "The remaining notes are on the crystal's structure and ground state.", "The gap in r²SCAN+rVV10 is typically 20 to 30% too narrow, by our tests.", "With spin–orbit coupling a gap in r²SCAN+rVV10 is usually too narrow, so it needn't be nearer the real one than the gap without."], "structure": {"cell": {"a": 4.48, "c": 16.929}, "sites": [["Rb", "2c", "1/3", "2/3", 0.25], ["Y", "2a", 0, 0, 0], ["Te", "4f", "1/3", "2/3", 0.6009]], "relaxed_in": "r²SCAN+rVV10", "starting_structure": "a calculated one from the Materials Project"}, "values": {"electron_frohlich_coupling": 1.56, "electron_polaron_binding_meV": 34, "electron_polaron_mass_m_e": 0.71, "hole_frohlich_coupling": null, "hole_polaron_binding_meV": null, "hole_polaron_mass_m_e": null, "mean_longitudinal_polar_phonon_meV": 21}, "ground_state": {"method": "r²SCAN+rVV10", "program": "dft", "energy_above_hull_meV_per_atom": 0, "magnetic_order": "none"}, "notes_on_the_results": {"notes": ["ε∞ is 5.80 and ε₀ is 11.1, and 1/ε∞ − 1/ε₀, as a mean over directions, is 0.0813. The longitudinal polar modes that screen most lie between 18 and 24 meV.", "Electrons, at M: the conductivity mass is 0.51, and α uses ⟨√m⟩² = 0.57. Summed over the polar modes, α is 1.56, and with a mean phonon of 21 meV the length √(ħ/2mω) is 17.8 Å. The polaron is bound by 33.7 meV, and its mass is 0.71. With the band's anisotropy, the coupling adds to the polaron's mass, to first order, as α = 1.81 would in a round band. By direction and band, the masses run from about 0.27 to 1.5 or more, so one mass stands for them only roughly.", "Holes, at Γ: by our interpolation, one of their bands is flat, or curves the other way, in some direction, so no mass is given, and the model isn't applied.", "Each band within 0.12 eV of an edge is calculated out to 0.4 Å⁻¹ from it, and interpolated smoothly between the calculated directions. The conductivity mass is from the carriers' mean squared speed in those bands, by Boltzmann's weights. Their kT is set to two fifths of the phonons' energy, so that a parabolic band's current would be carried at that energy.", "For the coupling and the range of masses, a band is taken as a parabola in each direction, which understates α and the polaron's mass where it flattens further out. Where it doesn't reach the phonons' energy, the parabola is fitted where it comes nearest to that, and is rough. In the coupling, a split-off band counts by its Boltzmann factor at 300 K, or is left out if it's over 0.04 eV away and flat in some direction. A polaron's mass is the conductivity mass times the factor that Feynman's whole solution gives for the ellipsoid that best fits its band."]}, "run_times": {"this_property": ["r²SCAN+rVV10 finite-difference Γ-point phonons with their ground state (8 atoms, 72 k-points): 23 s on 16 vCPUs (AMD EPYC).", "r²SCAN DFPT permittivity and Born charges with their ground state (8 atoms, 72 k-points, 128-point k-mesh for the density and further k-points of its own for the field's response): 23 s on 16 vCPUs (AMD EPYC).", "r²SCAN+rVV10 single point with band energies, 2 runs (8 atoms, 50 k-points): 11 s (bands at 49 k-points) and 11 s (bands at 42 k-points) on 4 vCPUs (AMD EPYC).", "r²SCAN+rVV10 single point with band energies (8 atoms, 50 k-points, bands at 169 k-points): 24 s on 4 vCPUs (Intel Xeon).", "Together these used 15 vCPU-minutes."]}}